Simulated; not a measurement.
{"formula": "Ba2NiCoN2", "space_group": "Pmmm", "property": "orbital make-up of the electronic states", "method": {"name": "r²SCAN, with Löwdin's projections of the states", "program": "our DFT code", "known_error": "In our tests on 61 crystals, our DFT code and VASP agreed within 0.05 eV on a centre and 1 point on a share nine times in ten, but another choice of orbitals often changes a share by 10 to 60% of itself, and typically moves a centre by 0.1 eV, or by 0.3 for an early metal's d and 0.7 for a metal's p."}, "notes": ["Our DFT code projects the states on free atoms' orbitals, made orthogonal by Löwdin's method, and our own script averages over energy, so counts and shares are approximate.", "A shell's centre is the mean energy of the middle 80% of its filled states, over all its element's atoms, and its marks are the means around their 10% and 90% points. Its count includes its share of the bonds, so a formally empty shell has one too.", "What a shell has below the lowest energy that is counted, as in the 2s bands of N, O and F, is left out, so its count can be short.", "Energies are from the Fermi level, and states are counted down to −12 eV, or −17 for Ba 5p. A shell may have gaps between its marks, so its centre is a mean and needn't be a level. Weight in a distant band can pull a mark far out, and the centre too.", "Densities of states are of both spins, and are converged to about 5%, except beside narrow peaks and in dips. Those at the Fermi level are averaged over about 0.1 eV, so beside a steep edge they take in its tail.", "The rest of the states lies in shells that aren't named, such as most elements' outer s, or in no orbital, as between the atoms. Most metals' empty p shells aren't projected on, so their neighbours' counts and shares take in part of that weight.", "The empty d shell of Ba is projected on for the shares, and not for the counts.", "The d shell of Ba is wide enough to take in part of the neighbours' states, so its weight at the Fermi level can be too high.", "These states are calculated without spin–orbit coupling, which would split Ba 5p.", "The remaining notes are on the crystal's structure and ground state.", "r²SCAN can give a metal moments that are too large, or that the real one lacks, and can choose the wrong order."], "caution": "The crystal's structure or ground state is in some doubt; see the notes after the results.", "structure": {"cell": {"a": 3.638, "b": 3.607, "c": 8.563}, "sites": [["Ba", "2q", 0, 0, 0.2506], ["Ni", "1f", 0.5, 0.5, 0], ["Co", "1h", 0.5, 0.5, 0.5], ["N", "1b", 0.5, 0, 0], ["N", "1g", 0, 0.5, 0.5]], "relaxed_in": "r²SCAN", "starting_structure": "a calculated one from the Open Quantum Materials Database"}, "values": {"filled_shells": {"Ba 5p": {"electrons_per_atom": 6.0, "centre_eV": -13.12, "lower_mark_eV": -14.5, "upper_mark_eV": -12.0}, "Ni 3d": {"electrons_per_atom": 8.7, "centre_eV": -2.05, "lower_mark_eV": -4.1, "upper_mark_eV": -1.0}, "Co 3d": {"electrons_per_atom": 7.7, "centre_eV": -1.92, "lower_mark_eV": -4.4, "upper_mark_eV": -0.4}, "N 2p": {"electrons_per_atom": 4.4, "centre_eV": -3.48, "lower_mark_eV": -5.6, "upper_mark_eV": -1.3}}, "states_at_the_fermi_level_per_eV_per_atom": 0.27, "mean_states_per_eV_per_atom_in_ranges_from_the_fermi_level": {"−1.5 to 0 eV": 0.7, "−0.3 to 0 eV": 0.55, "0 to 0.3 eV": 0.29, "0 to 1.5 eV": 0.39}, "shares_at_the_fermi_level_percent": {"Ni 3d": 39, "N 2p": 26, "Ba 5d": 17, "Co 3d": 13, "the rest": 5}, "states_at_the_fermi_level_per_eV_per_atom_of_its_element": {"Ba 5d": 0.14, "Ni 3d": 0.64, "Co 3d": 0.21, "N 2p": 0.21}}, "ground_state": {"method": "r²SCAN", "program": "our DFT code", "energy_above_hull_meV_per_atom": 85, "magnetic_order": "antiferromagnetic"}, "notes_on_the_results": {"notes": ["Within 1.5 eV of the Fermi level the density of states, per eV and atom and averaged over about 0.1 eV, is highest (1.45) at the lower end of that range. Within 1.5 eV of the Fermi level it is lowest (0.15) at +0.90 eV.", "The remaining notes are on the crystal's structure and ground state.", "Without a U, r²SCAN may turn an insulating nitride with moments into a metal: in our tests HSE06 opened a gap of over 0.3 eV in 12 of 40 such metals."]}, "run_times": {"this_property": ["Our DFT code, r²SCAN single point with density of states, 2 runs (12 atoms, 196 k-points, 1,352-point k-mesh for the density of states, spin-polarised): 42 to 56 s each on 16 vCPUs.", "Of these, the runs added for the analysis of the shells (methods run: r²SCAN) used 11 vCPU-minutes.", "Of these, the runs added for the analysis of the Fermi level (methods run: r²SCAN) used 15 vCPU-minutes.", "A calculation may also rest on runs that weren't added for it."]}}